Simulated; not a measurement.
{"formula": "Ag2GeF6", "space_group": "P2_1/c", "property": "relaxed structure and formation energy", "method": {"name": "r²SCAN", "program": "dft", "known_error": "On oxides and halides in our tests, it missed measured formation enthalpies by 0.07 eV per atom and volumes by 1% on average. Its competing phases and elements may have used any of our builds. Put on one zero, their energies agreed within 0.13 meV per atom in nine of ten, but about one magnetic run in fifty ended in another state."}, "notes": ["The hull is built from a list of measured and predicted phases of these elements, in the same method. Most of those were relaxed by a learned potential and then loosely by DFT, which in a few left the potential's cell as it was.", "In our tests the cohesive energies of 22 transition metals missed by 0.4 eV per atom on average, and a compound carries its elements' errors in proportion.", "A label such as F1 counts that element's sites, in the structure's order.", "The formation energy is relative to fcc Ag, diamond Ge and F₂ molecules.", "r²SCAN puts Cu's and Ag's filled d levels too high, so such a compound's gap is typically 1 to 2 eV too narrow, and can close."], "values": {"formation_energy_eV_per_atom": -2.048, "energy_above_hull_meV_per_atom": 6, "cohesive_energy_eV_per_atom": 3.7, "band_gap_eV": 2.65, "gap_is_direct": false, "least_direct_gap_eV": 2.7, "density_g_per_cm3": 5.22, "volume_Å3_per_atom": 14.23, "magnetic_order": "none", "dimensions_of_bonding": 3, "is_polar": false, "nearest_neighbours_Å": {"Ge–F": 1.8, "Ag–F": 2.44}, "neighbours": {"Ag": "7 F at 2.44 to 2.74 Å [1 more F at 2.96 Å]", "Ge": "6 F (2 at 1.80 and 4 at 1.81 Å) [GeF₆ octahedron]", "F1": "1 Ge at 1.80 Å and 2 Ag at 2.44 and 2.52 Å", "F2": "1 Ge at 1.81 Å and 2 Ag at 2.44 and 2.64 Å", "F3": "1 Ge at 1.81 Å and 3 Ag (1 at 2.48, 1 at 2.65 and 1 at 2.74 Å)"}, "shortest_distances_of_other_pairs_Å": {"Ag–Ge": 3.31, "Ag–Ag": 3.76}, "lowest_mixture_of_other_formulas": [{"formula": "Ag3GeF7", "space_group": "Cm", "share_of_atoms": 0.611, "formation_energy_eV_per_atom": -1.865, "structure_is_from": "Alexandria"}, {"formula": "AgGeF5", "space_group": "C2/c", "share_of_atoms": 0.389, "formation_energy_eV_per_atom": -2.251, "structure_is_from": "Alexandria"}], "energy_above_that_mixture_meV_per_atom": -33}, "structure": {"cell": {"a": 5.76, "b": 5.705, "c": 9.539, "beta": 125.2}, "sites": [["Ag", "4e", 0.2754, 0.0441, 0.761], ["Ge", "2a", 0, 0, 0], ["F", "4e", 0.1223, 0.0342, 0.2206], ["F", "4e", 0.2257, 0.7463, 0.0575], ["F", "4e", 0.2872, 0.1852, 0.0399]], "relaxed_in": "r²SCAN", "before_relaxation": {"source": "a calculated one from the Alexandria database", "space_group": "P2_1/c", "cell": {"a": 5.931, "b": 5.973, "c": 9.951, "beta": 126.03}, "sites": [["Ag", "4e", 0.2486, 0.0464, 0.7526], ["Ge", "2a", 0, 0, 0], ["F", "4e", 0.1482, 0.0374, 0.2203], ["F", "4e", 0.1683, 0.7245, 0.0444], ["F", "4e", 0.31, 0.1336, 0.0346]]}}, "notes_on_the_results": {"notes": ["DFT reaches this structure both by itself and after a learned potential has taken the relaxation's first steps. No distortion of lower symmetry was looked for, except any that an order of spins or orbitals brings, so the crystal may be unstable against one.", "Through its 7 F, Ag shares edges with 3 Ag and 3 Ge, and corners with 4 Ag and 1 Ge. Through its 6 F, Ge shares edges with 6 Ag, and corners with 2 Ag.", "The crystal lies 6 meV per atom above another structure of this formula, one from Alexandria in space group P2_1/c too but with its atoms arranged differently. That structure has a formation energy of −2.054 eV per atom and 13.3 Å³ per atom, and is listed with 18 atoms in its primitive cell. On its own mesh of k-points, that structure's gap is 2.4 eV in r²SCAN.", "The relaxed crystal is itself among the listed phases, one from Alexandria.", "No moments survive from a start with parallel spins.", "The band gap is indirect, from the zone-boundary point k = (0.5, 0, 0) to Γ. The least direct gap lies at Γ. Here k is in the reciprocal axes of the conventional cell."]}, "run_times": {"relaxation_and_ground_state": ["The learned potential PET-MAD, first guess at the structure, which DFT may not use (18 atoms): 12 s on 4 vCPUs (Intel Xeon).", "r²SCAN single point, 2 runs (18 atoms, 36 k-points, spin-polarised): 15 to 16 s each on 4 vCPUs (AMD EPYC).", "r²SCAN relaxation, 2 runs (18 atoms): 11 s (150 k-points, 2 steps) and 12 s (36 k-points, 9 steps) on 16 vCPUs (AMD EPYC).", "r²SCAN relaxation, 2 runs (18 atoms, 24 k-points): 22 s (8 steps) and 25 s (6 steps) on 4 vCPUs (AMD EPYC).", "r²SCAN single point with band energies (18 atoms, 36 k-points, bands at 97 k-points): 8 s on 16 vCPUs (AMD EPYC).", "r²SCAN single point with band energies (18 atoms, 36 k-points, bands at 20 k-points): 12 s on 4 vCPUs (AMD EPYC).", "Together these used 15 vCPU-minutes."]}}